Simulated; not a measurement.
{"material": "amorphous B₁O₁.₂₉N₀.₁₄ on monolayer MoSe₂", "family": "amorphous insulators on monolayer channels", "design": {"channel": "MoSe2", "host": "B", "guest": null, "share": 0.4, "nitrogen": 0.1}, "what": "band alignment of amorphous B₁O₁.₂₉N₀.₁₄ and monolayer MoSe₂, as the mean of 8 stacks", "method": "A stack is periodic, with one perfect trigonal prismatic sheet of 12 formula units between the two faces of a film of the insulator. The film was melted and quenched alone by the learned potential PET-MAD, with every mass set to 25 u, and four hydrogens on each face, which extra anions balance (two H₂O in an oxide). Restraints kept it within 21 Å, the anions apart, and each hydrogen on an anion near its face. That potential, with D3's dispersion, laid the sheet on the film and set the stack's height. Then r²SCAN+rVV10 relaxed its atoms for up to about eight steps at Γ, and r²SCAN at one other k-point lined up the sheet and the film's middle by the potentials at their atoms. The insulator's edges are medians over 6 cells of the glass alone, which PET-MAD quenched and r²SCAN relaxed. They are from PBE0 with 1/ε∞ of exact exchange, in one snapshot of PET-MAD's zero-point and 300 K vibrations. The sheet is cut from the 2H crystal, as r²SCAN+rVV10 relaxes that. Its edges are the free sheet's in HSE06, each moved as spin–orbit coupling moves r²SCAN's. The code is our DFT code, but for the crystal, the spin–orbit shifts and the glass's ε∞, which are VASP's. VASP is version 6.6.1, in our patched build r9 for the channel, and its unpatched build for the permittivity. Stacks and cells of the glass are tested by their structures, with limits of our own, and those that fail are left out of the means. A stack fails if its film flew apart in the melt, if its film is polarised, if it holds a molecule of N₂, or if it partly crystallised. A cell of the glass fails for either of the last two reasons, and also counts as partly crystallised if neighbouring cations' bond-order vectors q₆ overlap by over 0.5 on average. One with a bond between two anions is also run in r²SCAN on 2×2×2 k-points, and fails unless it has a gap of at least 0.5 eV there. Any that fail several tests are counted under only one. The method's own check against measurements was made without these tests. A film counts as polarised if its ions' formal charges, such as −2 for O, add up to a dipole of over 15 e Å, or if its potential varies by over 1 eV with depth. That potential is r²SCAN's at the atoms, less the bulk glass's, averaged over each of six layers 3 Å deep, and without the part that the two surfaces share in the median of this design's films. In 1 of the 6 cells of the glass that count, the relaxation stopped with a force of over 0.1 eV/Å left. The largest is 0.14 eV/Å. The optical permittivity is from r²SCAN in VASP.", "check_against_measurements": {"summary": "This method failed its check, against 20 barriers for holes by photoemission on MoS₂ and WS₂ of one or more layers. A change of insulator was 1.31 eV off (root mean square), where 0.5 was allowed and predicting no change gives 1.28. The values were 1.0 eV off, and the worst, one each of TiO₂ and ZnO, 2.5 eV. Three changes of channel on silica were 0.95 eV off, against 0.57. Six conduction edges by internal photoemission were from 0.4 eV too low to 1.4 eV too high. These figures are from before hydrogen was tethered to the anions in the melt. The channel's gap, which the barrier for electrons subtracts, is unchecked, as are the density, the permittivity and the bonds.", "properties": {}}, "caveats": ["A stack has a gap if r²SCAN gives it over 0.3 eV at its one k-point. The others are averaged in, and the mean is unsound if they are the majority.", "By our own rule, a cell is partly crystallised if its cations' strongest Bragg peak is over half a perfect crystal's. Glassy ones have 0.15 to 0.4 of it, and some lie between.", "The hybrid's gaps of these glasses can miss those of real films by about 2 eV either way. Silica's is 9.9 eV against a measured 8.9 (Afanas'ev and Stesmans, 2000).", "The quick quench leaves defects in some films, such as molecules of water, or silicon with under four anions."], "caution": "Some of these results are doubtful; see the notes after them.", "percent_of_stacks_with_a_gap": 100.0, "channel_gap_ev": 1.799, "values": {"electron_barrier_ev": 3.299, "hole_barrier_ev": 4.225, "insulator_gap_ev": 9.323, "density_g_cm3": 1.561, "optical_permittivity": 2.032}, "standard_errors_of_sampling": {"electron_barrier_ev": 0.147, "hole_barrier_ev": 0.288, "insulator_gap_ev": 0.339, "density_g_cm3": 0.043, "optical_permittivity": 0.027}, "standard_deviation_between_stacks_ev": 0.338, "with_the_glass_edges_from": {"r2scan": {"electron_barrier_ev": 2.244, "hole_barrier_ev": 1.729}, "hse06": {"electron_barrier_ev": 2.432, "hole_barrier_ev": 2.529}, "dielectric_dependent_pbe0_at_rest": {"electron_barrier_ev": 3.52, "hole_barrier_ev": 4.39}}, "tests_of_the_structures": {"stacks": {"calculated": 16, "passed": 8, "polarised": 7, "holding_nitrogen_gas": 1}, "cells_of_the_glass": {"calculated": 6, "passed": 6}}, "estimate_for_four_sheets": {"how": "No such stack was calculated. Four free sheets' edges are placed by the potentials at their outermost sheet's atoms, in the monolayer's line-up. They are from a 6×6 k-mesh, which can widen the gap by about 0.1 eV.", "electron_barrier_ev": 3.338, "hole_barrier_ev": 4.446, "channel_gap_ev": 1.539}, "definitions": "The barrier for holes is the channel's valence edge less the insulator's, and that for electrons is the insulator's conduction edge less the channel's. By our own rule, the glass's valence edge passes over one filled level for every 20 anions, which in oxides usually puts it 0.2 to 0.7 eV under the highest, and with nitrogen can put it further. Its conduction edge passes over up to as many empty levels that are spread over fewer than ten atoms.", "notes_on_the_results": {"caveats": ["The barriers rest on the dipoles of the film's faces, which the potential and the assumed amount of hydrogen set, and the standard errors leave that out. The potential feels no long-range field, and nothing keeps a film unpolarised. So a stack's barriers are for the film's middle, between faces whose own can differ by up to 1 eV in the stacks that count. An insulator that is grown on a sheet may meet it quite differently, and its screening of the sheet's gap isn't included."]}, "run_times": ["r²SCAN and HSE06 on the channel in our DFT code, 2 runs (3 to 12 atoms): 10 to 58 s each on 16 vCPUs (AMD EPYC).", "melt, quench and vibrations of the glass with PET-MAD, 6 runs (136 atoms): 3,116 to 3,662 s each on 4 vCPUs (AMD EPYC).", "r²SCAN relaxation of the glass in our DFT code, 6 runs (136 atoms): 267 to 614 s each on 16 vCPUs (AMD EPYC).", "levels of the glass in our DFT code, once with HSE06 and twice with dielectric-dependent PBE0, 6 runs (136 atoms): 263 to 459 s each on 16 vCPUs (AMD EPYC, Intel Xeon).", "melt and quench of the film with PET-MAD, 16 runs (172 atoms): 2,435 to 3,441 s each on 4 vCPUs (AMD EPYC).", "relaxation of the sheet on the film with PET-MAD and D3, 16 runs (208 atoms): 508 to 1,264 s each on 4 vCPUs (AMD EPYC).", "r²SCAN+rVV10 relaxation of the stack in our DFT code, 16 runs (208 atoms): 75 to 207 s each on 16 vCPUs (AMD EPYC, Intel Xeon)."]}